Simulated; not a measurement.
{"film": "amorphous GeSe", "gas": "NH₃", "bond": "Ge–Se", "reaction": "Ge–Se + NH₃ → Ge–NH₂ + H–Se", "method": "Plane-wave PAW DFT in VASP 6.6.1, at Γ, in fixed periodic cells with one molecule and no spin. The learned potential PET-MAD, with D3(BJ), proposed paths from each bond's roomiest sides, chose the bonds that DFT repeats, and chose the optimiser's steps. r²SCAN+rVV10 converged every minimum and saddle on its own forces at 400 eV, and relaxed down both sides of each saddle. Vibrations, and the energies that an outcome or a doubt quotes, are also at those settings. The other energies are single points at those structures, at 600 eV and with harder PAW datasets for most non-metals, in r²SCAN+rVV10, r²SCAN, rev-vdW-DF2 and PBE0-D3(BJ), of which the last three may prefer other structures. The top and the products were also tried as a triplet and with opposed spins, in r²SCAN+rVV10.", "cells": "The film is modelled by 6 periodic cells, with no surface, which were chosen from 10 for a low energy and a wide gap. First a learned NEP potential quenched them from the melt at a median of about 0.5 K/ps under 0.3 GPa, and the learned PET-MAD-S 1.6 annealed those. r²SCAN, in an earlier build of our DFT code, then aged each by keeping whichever of over 100 local disturbances lowered it, and r²SCAN+rVV10 relaxed it to zero stress. This record uses 3 of them, with their atoms relaxed again in VASP.", "atoms_in_a_cell": {"Ge": 52, "Se": 52}, "check_against_measurements": "These reactions missed our check against the literature, which is thin, and covers only H₂O and H₂ at Si–O, Ge–O, Si–Si and Si–N. With zero-point energies, r²SCAN+rVV10's lowest energies of reaction were 0.5 to 1.6 eV under four measured enthalpies, in silica, a sodium silicate and amorphous silicon, with one sign right. That mean error of 1.1 eV, or 530% of their size, misses both our first mark of 35% and the looser 0.3 eV that replaced it. Looking afterwards, we found each measured value between our lowest and typical ones, so these quickly made cells' most strained bonds are probably weaker than those that such measurements see. Only two of three measured orders were right, as H₂ came out harder to free from silicon than from its nitride. Two barriers met their mark of 25% on average, which says little: H₂'s release from silicon was 36% too high, and SiO₂'s typical barrier for H₂O matched a value that a model only extrapolates from the growth of cracks.", "known_errors": "In 14 such reactions of small molecules, all four functionals put the top too low against CCSD(T), by 0.16 to 0.23 eV on average (12 to 18%). So their agreement doesn't bound the error, and a rate may be 10³ to 10⁴ times too high at 25 °C, though tunnelling would raise the true one. Their energies of reaction were 0.03 to 0.05 eV off (4 to 8%). At 26 bonds in films, none of them a sulphide or selenide, our second DFT code agreed in r²SCAN+rVV10 to about 0.01 eV (1 to 2%). So did a 2×2×2 mesh, but for In₂O₃ and silicon's Si–Si, where it was 0.05 to 0.08 eV higher (3 to 13%). The search can miss the molecule's lowest pose near a bond, which leaves a barrier too low. The rest is by the learned potential. In a cell twice as wide, tops moved by 0.05 eV on average (3%) and products by 0.08 eV (13%), mostly down. The choice of random bonds leaves a typical value unsure by about 0.2 eV (11% of a top, and 27% of an energy of reaction), and a lowest value depends on these cells' few most strained bonds. In eight cases of silicon's compounds with no metal, a search with twice the effort moved no lowest or median top or energy of reaction by over 0.07 eV (7% of their mean size).", "definitions": "The molecule H–Y splits across one of the film's bonds M–X, to give M–Y and X–H. Here M is Ge, X is Se, and Y is the molecule's N. Energies over the free gas include the strain of making room in a cell of fixed volume, which a surface would spare, and which can outweigh the bonds' own energies in a dense film or for a large molecule. The molecule reacts alone, inside the film. A second molecule, a surface, a charge or a radical can lower the barrier greatly. Other reactions, as where H goes to an atom that isn't bonded to M, weren't searched, and may be easier or end lower. These products too may lie lower once they have moved further apart. The top is the path's highest saddle, and the barrier counts from the lowest minimum found before it, which is usually the intact molecule near the bond or bound to M. Its way through the film to that minimum isn't included, and may be the slower step. The potential also proposed other forms of the molecule and of the products near the path's two ends, and the ways between those and the path weren't followed. The energy of reaction is that of the products' lowest form found. Where the film relaxed lower once the gas was taken away, energies count from that. Rates are for one bond, by harmonic transition-state theory, with no tunnelling or back reaction. Only the molecule, M, X and X's own H vibrate, none more softly than 60 cm⁻¹. A prefactor goes with the barrier as given, and so holds the zero-point term. The rate at 1 bar is the rate once there times the chance that a molecule is there, in equilibrium with an ideal gas, and free energies have each gas at 1 bar. The film needn't last at these temperatures.", "search": "The cells have 365 such bonds. The potential searched 24 at random, and 24 more whose tops or products were their cell's lowest in a quicker look at the rest. At the random ones it found other bonds reacting too or instead at 14, a saddle at 7, no path at 2 and products that didn't last at 1. Those counts aren't DFT's. At each bond with a barrier the potential then tried eight more poses of the intact molecule, and any in which the film had moved far or settled was passed over. DFT relaxed the lowest if it looked likely to add at least 0.08 eV and a tenth to the barrier, beyond any lasting change of the film at the path's start. ", "summary_eV": {"the lowest top over the free gas": {"r²SCAN+rVV10": 1.04, "r²SCAN": 1.3, "rev-vdW-DF2": 0.95, "PBE0-D3(BJ)": 1.14}, "the barrier at the bond with the lowest top": {"r²SCAN+rVV10": 1.4, "r²SCAN": 1.4, "rev-vdW-DF2": 1.36, "PBE0-D3(BJ)": 1.56}, "the lowest energy of reaction": {"r²SCAN+rVV10": 0.42, "r²SCAN": 0.68, "rev-vdW-DF2": 0.43, "PBE0-D3(BJ)": 0.52}, "a typical top over the free gas": {"r²SCAN+rVV10": 1.68, "r²SCAN": 1.95, "rev-vdW-DF2": 1.6, "PBE0-D3(BJ)": 1.69, "note": "It's over 3 bonds. The potential found a path of this reaction's own at only 7 of 24 random bonds. M and X stay bonded at 1 of them. A doubt at one of them: The path's stretches weren't all joined by saddles' own descents, so it may have a further hump. A doubt at one of them: The path's stretches weren't all joined by saddles' own descents, so it may have a further hump. The path's own end is only 0.13 eV under its top, so the way on to the products' lowest form may pass higher."}, "a typical barrier": {"r²SCAN+rVV10": 1.78, "r²SCAN": 1.78, "rev-vdW-DF2": 1.67, "PBE0-D3(BJ)": 1.93, "note": "It's over 3 bonds. The potential found a path of this reaction's own at only 7 of 24 random bonds. M and X stay bonded at 1 of them. A doubt at one of them: The path's stretches weren't all joined by saddles' own descents, so it may have a further hump. A doubt at one of them: The path's stretches weren't all joined by saddles' own descents, so it may have a further hump. The path's own end is only 0.13 eV under its top, so the way on to the products' lowest form may pass higher."}, "a typical energy of reaction": {"r²SCAN+rVV10": 1.26, "r²SCAN": 1.53, "rev-vdW-DF2": 1.15, "PBE0-D3(BJ)": 1.25, "note": "It's over 3 bonds. The potential found a path of this reaction's own at only 7 of 24 random bonds. M and X stay bonded at 1 of them."}}, "methods_agree_on": {"the sign of the lowest energy of reaction": true, "the sign of a typical energy of reaction": true, "the order of the bonds' tops": false, "the order of their energies of reaction": false}, "bonds": [{"cell": 1, "atoms_M_and_X": [6, 62], "chosen_for": "low products", "outcome": "The path has one saddle. The products' lowest form is 0.21 eV under the path's own end. M and X stay bonded in the products.", "over_the_free_gas_and_the_bare_film_eV": {"before the top": {"r²SCAN+rVV10": 0.15, "r²SCAN": 0.39, "rev-vdW-DF2": 0.38, "PBE0-D3(BJ)": 0.21}, "top": {"r²SCAN+rVV10": 1.41, "r²SCAN": 1.63, "rev-vdW-DF2": 1.58, "PBE0-D3(BJ)": 1.58}, "products": {"r²SCAN+rVV10": 0.61, "r²SCAN": 0.83, "rev-vdW-DF2": 0.75, "PBE0-D3(BJ)": 0.76}}, "barrier_eV": {"r²SCAN+rVV10": 1.26, "r²SCAN": 1.24, "rev-vdW-DF2": 1.21, "PBE0-D3(BJ)": 1.36}, "r²SCAN+rVV10": {"zero-point_energies_to_add_eV": {"before the top": 0.12, "top": -0.07, "products": 0.0}, "top's_imaginary_wavenumber_with_the_rest_of_the_film_held_per_cm": 384, "bare_film": {"M's_neighbours_Å": "Se 2.51, Se 2.60, Se 2.67", "X's_neighbours_Å": "Ge 2.45, Ge 2.51", "angles_at_X_from_M_degrees": [101], "distances_Å": {"M–X": 2.51}, "Bader_charges": {"M": 0.7, "X": -0.64}, "gap_at_Γ_eV": {"r²SCAN+rVV10": 1.0, "PBE0-D3(BJ)": 1.99}}, "before the top": {"distances_Å": {"M–X": 2.55, "M–Y": 2.14, "Y–H": 1.03, "X–H": 2.87}, "Bader_charges": {"M": 0.87, "X": -0.68, "Y": -1.27, "H": 0.44}, "Y's_neighbours_Å": "H 1.02, H 1.03, H 1.03, Ge 2.14", "gap_at_Γ_eV": {"r²SCAN+rVV10": 0.95, "PBE0-D3(BJ)": 1.94}}, "top": {"distances_Å": {"M–X": 3.06, "M–Y": 1.95, "Y–H": 1.71, "X–H": 1.54}, "Bader_charges": {"M": 0.93, "X": -0.42, "Y": -1.36, "H": 0.09}, "gap_at_Γ_eV": {"r²SCAN+rVV10": 0.99, "PBE0-D3(BJ)": 2.0}}, "products": {"distances_Å": {"M–X": 2.86, "M–Y": 2.14, "Y–H": 4.11, "X–H": 1.47}, "Bader_charges": {"M": 0.85, "X": -0.29, "Y": -1.33, "H": -0.04}, "Y's_neighbours_Å": "H 1.03, H 1.03, Ge 1.99, Ge 2.14", "other_bonds_changed": {"made": {"Ge–N(Y)": 1, "Ge–Se": 2}}, "gap_at_Γ_eV": {"r²SCAN+rVV10": 0.78, "PBE0-D3(BJ)": 1.73}}, "atoms_about_M_at_the_top_Å": "Ge(M) 0.00 0.00 0.00; N(Y) -0.50 1.41 -1.25; H(H) -1.72 1.65 -0.07; Se -1.40 -1.83 -1.23; H -0.15 2.36 -1.14; Se 2.24 -0.86 -1.12; H -1.21 1.34 -1.98; Se(X) -2.43 1.37 1.27; Ge 0.69 1.85 -3.62; Ge -2.89 3.66 1.71", "rates": {"25 °C": {"log10_prefactor_per_s": 15.6, "log10_rate_once_there_per_s": -5.7, "log10_rate_at_1_bar_per_s": -17.7, "its_range_over_the_methods": [-21.5, -17.7], "free_energy_of_reaction_eV": 1.05}, "400 °C": {"log10_prefactor_per_s": 14.1, "log10_rate_once_there_per_s": 4.7, "log10_rate_at_1_bar_per_s": -5.1, "its_range_over_the_methods": [-6.8, -5.1], "free_energy_of_reaction_eV": 1.65}, "900 °C": {"log10_prefactor_per_s": 13.7, "log10_rate_once_there_per_s": 8.3, "log10_rate_at_1_bar_per_s": -0.6, "its_range_over_the_methods": [-1.6, -0.6], "free_energy_of_reaction_eV": 2.39}}}}, {"cell": 1, "atoms_M_and_X": [7, 65], "chosen_for": "a low top", "outcome": "The path has 2 saddles. The barrier counts from another minimum of the molecule's, which lies 0.55 eV under the path's start.", "over_the_free_gas_and_the_bare_film_eV": {"before the top": {"r²SCAN+rVV10": -0.35, "r²SCAN": -0.1, "rev-vdW-DF2": -0.41, "PBE0-D3(BJ)": -0.42}, "top": {"r²SCAN+rVV10": 1.04, "r²SCAN": 1.3, "rev-vdW-DF2": 0.95, "PBE0-D3(BJ)": 1.14}, "products": {"r²SCAN+rVV10": 0.42, "r²SCAN": 0.68, "rev-vdW-DF2": 0.43, "PBE0-D3(BJ)": 0.52}}, "barrier_eV": {"r²SCAN+rVV10": 1.4, "r²SCAN": 1.4, "rev-vdW-DF2": 1.36, "PBE0-D3(BJ)": 1.56}, "r²SCAN+rVV10": {"zero-point_energies_to_add_eV": {"before the top": 0.09, "top": -0.06, "products": 0.01}, "top's_imaginary_wavenumber_with_the_rest_of_the_film_held_per_cm": 368, "each_step's_start,_saddle_and_end_over_the_path's_start,_at_the_search's_settings,_eV": [[0.0, 0.06, -0.19], [-0.19, 0.84, 0.22]], "bare_film": {"M's_neighbours_Å": "Se 2.35, Se 2.43, Ge 2.46, Ge 2.50", "X's_neighbours_Å": "Ge 2.34, Ge 2.43", "angles_at_X_from_M_degrees": [94], "distances_Å": {"M–X": 2.43}, "Bader_charges": {"M": 0.51, "X": -0.52}, "gap_at_Γ_eV": {"r²SCAN+rVV10": 1.0, "PBE0-D3(BJ)": 1.99}}, "before the top": {"distances_Å": {"M–X": 2.44, "M–Y": 5.09, "Y–H": 1.02, "X–H": 4.42}, "Bader_charges": {"M": 0.51, "X": -0.54, "Y": -1.24, "H": 0.42}, "Y's_neighbours_Å": "H 1.02, H 1.02, H 1.03", "gap_at_Γ_eV": {"r²SCAN+rVV10": 0.98, "PBE0-D3(BJ)": 1.97}}, "top": {"distances_Å": {"M–X": 4.07, "M–Y": 1.88, "Y–H": 1.86, "X–H": 1.49}, "Bader_charges": {"M": 0.78, "X": -0.24, "Y": -1.34, "H": 0.07}, "gap_at_Γ_eV": {"r²SCAN+rVV10": 0.79, "PBE0-D3(BJ)": 1.77}}, "products": {"distances_Å": {"M–X": 3.94, "M–Y": 1.98, "Y–H": 2.77, "X–H": 1.48}, "Bader_charges": {"M": 0.68, "X": -0.18, "Y": -1.35, "H": -0.05}, "Y's_neighbours_Å": "H 1.03, H 1.03, Ge 1.98, Ge 2.06", "other_bonds_changed": {"made": {"Ge–N(Y)": 1}}, "gap_at_Γ_eV": {"r²SCAN+rVV10": 0.86, "PBE0-D3(BJ)": 1.85}}, "atoms_about_M_at_the_top_Å": "Ge(M) 0.00 0.00 0.00; N(Y) -1.21 -0.68 -1.27; Se -0.09 2.29 -0.46; H -1.90 0.06 -1.45; Ge -0.93 -0.77 2.09; H -1.76 -1.47 -0.92; Ge 2.43 -0.47 0.02; H(H) -0.67 -0.30 -3.01; Ge 0.15 -2.79 -2.83; Se(X) 0.38 -0.72 -3.99", "rates": {"25 °C": {"log10_prefactor_per_s": 14.8, "log10_rate_once_there_per_s": -8.9, "log10_rate_at_1_bar_per_s": -11.5, "its_range_over_the_methods": [-15.9, -10.0], "free_energy_of_reaction_eV": 0.88}, "400 °C": {"log10_prefactor_per_s": 13.5, "log10_rate_once_there_per_s": 3.1, "log10_rate_at_1_bar_per_s": -2.3, "its_range_over_the_methods": [-4.2, -1.6], "free_energy_of_reaction_eV": 1.5}, "900 °C": {"log10_prefactor_per_s": 13.2, "log10_rate_once_there_per_s": 7.2, "log10_rate_at_1_bar_per_s": 1.2, "its_range_over_the_methods": [0.0, 1.6], "free_energy_of_reaction_eV": 2.26}}}}, {"cell": 2, "atoms_M_and_X": [16, 65], "chosen_for": "being typical", "outcome": "The path has one saddle. The barrier counts from another minimum of the molecule's, which lies 0.70 eV under the path's start. The molecule rests on another atom than M, and the barrier includes its move from there, where it may split more easily.", "over_the_free_gas_and_the_bare_film_eV": {"before the top": {"r²SCAN+rVV10": -0.42, "r²SCAN": -0.17, "rev-vdW-DF2": -0.33, "PBE0-D3(BJ)": -0.63}, "top": {"r²SCAN+rVV10": 1.63, "r²SCAN": 1.88, "rev-vdW-DF2": 1.67, "PBE0-D3(BJ)": 1.5}, "products": {"r²SCAN+rVV10": 1.25, "r²SCAN": 1.51, "rev-vdW-DF2": 1.32, "PBE0-D3(BJ)": 1.13}}, "barrier_eV": {"r²SCAN+rVV10": 2.05, "r²SCAN": 2.05, "rev-vdW-DF2": 2.0, "PBE0-D3(BJ)": 2.13}, "r²SCAN+rVV10": {"zero-point_energies_to_add_eV": {"before the top": 0.11, "top": -0.05, "products": -0.03}, "top's_imaginary_wavenumber_with_the_rest_of_the_film_held_per_cm": 477, "bare_film": {"M's_neighbours_Å": "Se 2.35, Se 2.36, Se 2.40, Se 2.47", "X's_neighbours_Å": "Ge 2.35, Ge 2.40", "angles_at_X_from_M_degrees": [98], "distances_Å": {"M–X": 2.4}, "Bader_charges": {"M": 0.94, "X": -0.54}, "gap_at_Γ_eV": {"r²SCAN+rVV10": 0.9, "PBE0-D3(BJ)": 1.92}}, "before the top": {"distances_Å": {"M–X": 2.4, "M–Y": 4.36, "Y–H": 1.03, "X–H": 3.84}, "Bader_charges": {"M": 0.94, "X": -0.57, "Y": -1.31, "H": 0.45}, "Y's_neighbours_Å": "H 1.03, H 1.03, H 1.03, Ge 2.13", "other_bonds_changed": {"made": {"Ge–N(Y)": 1}}, "gap_at_Γ_eV": {"r²SCAN+rVV10": 0.96, "PBE0-D3(BJ)": 1.98}}, "top": {"distances_Å": {"M–X": 3.52, "M–Y": 1.88, "Y–H": 1.83, "X–H": 1.5}, "Bader_charges": {"M": 1.24, "X": -0.32, "Y": -1.33, "H": 0.07}, "gap_at_Γ_eV": {"r²SCAN+rVV10": 0.84, "PBE0-D3(BJ)": 1.85}}, "products": {"distances_Å": {"M–X": 3.38, "M–Y": 1.86, "Y–H": 3.27, "X–H": 1.49}, "Bader_charges": {"M": 1.25, "X": -0.22, "Y": -1.33, "H": -0.06}, "Y's_neighbours_Å": "H 1.02, H 1.02, Ge 1.86", "gap_at_Γ_eV": {"r²SCAN+rVV10": 0.82, "PBE0-D3(BJ)": 1.83}}, "atoms_about_M_at_the_top_Å": "Ge(M) 0.00 0.00 0.00; N(Y) -0.06 1.88 -0.11; Se -0.52 -0.56 -2.21; Se 2.08 -0.74 0.83; H -1.05 2.16 -0.10; H 0.29 2.17 -1.03; Se -1.89 -0.59 1.48; H(H) -0.25 2.46 1.61; Se(X) 0.02 1.89 2.97; Ge 2.24 2.53 2.55", "rates": {"25 °C": {"log10_prefactor_per_s": 15.7, "log10_rate_once_there_per_s": -19.0, "log10_rate_at_1_bar_per_s": -21.4, "its_range_over_the_methods": [-25.7, -20.4], "free_energy_of_reaction_eV": 1.66}, "400 °C": {"log10_prefactor_per_s": 14.4, "log10_rate_once_there_per_s": -0.9, "log10_rate_at_1_bar_per_s": -6.6, "its_range_over_the_methods": [-8.5, -5.7], "free_energy_of_reaction_eV": 2.24}, "900 °C": {"log10_prefactor_per_s": 14.1, "log10_rate_once_there_per_s": 5.3, "log10_rate_at_1_bar_per_s": -1.3, "its_range_over_the_methods": [-2.4, -0.8], "free_energy_of_reaction_eV": 2.94}}}, "doubts": ["Some of these results are doubtful; see the notes after them."], "notes_on_the_results": {"doubts": ["The path's stretches weren't all joined by saddles' own descents, so it may have a further hump."]}}, {"cell": 2, "atoms_M_and_X": [33, 59], "chosen_for": "being typical", "outcome": "The path has one saddle. The barrier counts from another minimum of the molecule's, which lies 0.43 eV under the path's start. The products' lowest form is 0.36 eV under the path's own end.", "over_the_free_gas_and_the_bare_film_eV": {"before the top": {"r²SCAN+rVV10": 0.28, "r²SCAN": 0.55, "rev-vdW-DF2": 0.31, "PBE0-D3(BJ)": 0.09}, "top": {"r²SCAN+rVV10": 1.72, "r²SCAN": 1.99, "rev-vdW-DF2": 1.56, "PBE0-D3(BJ)": 1.72}, "products": {"r²SCAN+rVV10": 1.23, "r²SCAN": 1.51, "rev-vdW-DF2": 1.04, "PBE0-D3(BJ)": 1.24}}, "barrier_eV": {"r²SCAN+rVV10": 1.44, "r²SCAN": 1.44, "rev-vdW-DF2": 1.26, "PBE0-D3(BJ)": 1.63}, "r²SCAN+rVV10": {"zero-point_energies_to_add_eV": {"before the top": 0.09, "top": -0.06, "products": -0.01}, "top's_imaginary_wavenumber_with_the_rest_of_the_film_held_per_cm": 454, "bare_film": {"M's_neighbours_Å": "Se 2.40, Se 2.41, Ge 2.49, Ge 2.51", "X's_neighbours_Å": "Ge 2.40, Ge 2.44", "angles_at_X_from_M_degrees": [94], "distances_Å": {"M–X": 2.4}, "Bader_charges": {"M": 0.51, "X": -0.62}, "gap_at_Γ_eV": {"r²SCAN+rVV10": 0.9, "PBE0-D3(BJ)": 1.92}}, "before the top": {"distances_Å": {"M–X": 2.42, "M–Y": 3.45, "Y–H": 1.02, "X–H": 4.12}, "Bader_charges": {"M": 0.51, "X": -0.63, "Y": -1.22, "H": 0.39}, "Y's_neighbours_Å": "H 1.02, H 1.02, H 1.02", "other_bonds_changed": {"made": {"Ge–Se": 2}}, "gap_at_Γ_eV": {"r²SCAN+rVV10": 0.84, "PBE0-D3(BJ)": 1.83}}, "top": {"distances_Å": {"M–X": 4.18, "M–Y": 1.86, "Y–H": 1.96, "X–H": 1.49}, "Bader_charges": {"M": 0.81, "X": -0.34, "Y": -1.34, "H": 0.04}, "other_bonds_changed": {"made": {"Ge–Se": 2}}, "gap_at_Γ_eV": {"r²SCAN+rVV10": 0.77, "PBE0-D3(BJ)": 1.73}}, "products": {"distances_Å": {"M–X": 4.9, "M–Y": 1.97, "Y–H": 3.04, "X–H": 1.48}, "Bader_charges": {"M": 0.68, "X": -0.32, "Y": -1.35, "H": -0.06}, "Y's_neighbours_Å": "H 1.03, H 1.03, Ge 1.97, Ge 2.11", "other_bonds_changed": {"made": {"Ge–N(Y)": 1, "Ge–Se": 2}}, "gap_at_Γ_eV": {"r²SCAN+rVV10": 0.82, "PBE0-D3(BJ)": 1.81}}, "atoms_about_M_at_the_top_Å": "Ge(M) 0.00 0.00 0.00; N(Y) -1.07 -1.32 0.77; H -0.56 -1.76 1.54; Se -0.28 1.84 1.56; H -1.92 -0.93 1.19; Ge 2.10 -1.32 0.16; Ge -0.86 1.34 -1.97; H(H) -2.38 -2.58 0.04; Se(X) -3.43 -2.20 -0.94; Ge -1.93 -2.62 -2.83", "rates": {"25 °C": {"log10_prefactor_per_s": 15.3, "log10_rate_once_there_per_s": -9.1, "log10_rate_at_1_bar_per_s": -22.8, "its_range_over_the_methods": [-27.2, -20.1], "free_energy_of_reaction_eV": 1.66}, "400 °C": {"log10_prefactor_per_s": 14.0, "log10_rate_once_there_per_s": 3.2, "log10_rate_at_1_bar_per_s": -7.1, "its_range_over_the_methods": [-9.0, -5.9], "free_energy_of_reaction_eV": 2.24}, "900 °C": {"log10_prefactor_per_s": 13.6, "log10_rate_once_there_per_s": 7.4, "log10_rate_at_1_bar_per_s": -1.5, "its_range_over_the_methods": [-2.6, -0.8], "free_energy_of_reaction_eV": 2.96}}}, "doubts": ["Some of these results are doubtful; see the notes after them."], "notes_on_the_results": {"doubts": ["The path's stretches weren't all joined by saddles' own descents, so it may have a further hump.", "The path's own end is only 0.13 eV under its top, so the way on to the products' lowest form may pass higher."]}}, {"cell": 2, "atoms_M_and_X": [35, 91], "chosen_for": "a low top", "outcome": "The path has one saddle. M and X stay bonded in the products.", "over_the_free_gas_and_the_bare_film_eV": {"before the top": {"r²SCAN+rVV10": -0.56, "r²SCAN": -0.3, "rev-vdW-DF2": -0.31, "PBE0-D3(BJ)": -0.65}, "top": {"r²SCAN+rVV10": 1.25, "r²SCAN": 1.51, "rev-vdW-DF2": 1.42, "PBE0-D3(BJ)": 1.25}, "products": {"r²SCAN+rVV10": 1.07, "r²SCAN": 1.34, "rev-vdW-DF2": 1.27, "PBE0-D3(BJ)": 1.07}}, "barrier_eV": {"r²SCAN+rVV10": 1.81, "r²SCAN": 1.81, "rev-vdW-DF2": 1.73, "PBE0-D3(BJ)": 1.9}, "r²SCAN+rVV10": {"zero-point_energies_to_add_eV": {"before the top": 0.12, "top": -0.07, "products": -0.03}, "top's_imaginary_wavenumber_with_the_rest_of_the_film_held_per_cm": 331, "bare_film": {"M's_neighbours_Å": "Se 2.50, Se 2.55", "X's_neighbours_Å": "Ge 2.34, Ge 2.50", "angles_at_X_from_M_degrees": [93], "distances_Å": {"M–X": 2.5}, "Bader_charges": {"M": 0.72, "X": -0.61}, "gap_at_Γ_eV": {"r²SCAN+rVV10": 0.9, "PBE0-D3(BJ)": 1.92}}, "before the top": {"distances_Å": {"M–X": 2.5, "M–Y": 2.05, "Y–H": 1.03, "X–H": 3.29}, "Bader_charges": {"M": 0.79, "X": -0.62, "Y": -1.29, "H": 0.45}, "Y's_neighbours_Å": "H 1.03, H 1.03, H 1.03, Ge 2.05", "gap_at_Γ_eV": {"r²SCAN+rVV10": 0.87, "PBE0-D3(BJ)": 1.9}}, "top": {"distances_Å": {"M–X": 2.85, "M–Y": 1.87, "Y–H": 1.85, "X–H": 1.54}, "Bader_charges": {"M": 0.88, "X": -0.36, "Y": -1.36, "H": 0.13}, "gap_at_Γ_eV": {"r²SCAN+rVV10": 0.81, "PBE0-D3(BJ)": 1.83}}, "products": {"distances_Å": {"M–X": 2.83, "M–Y": 1.83, "Y–H": 3.05, "X–H": 1.48}, "Bader_charges": {"M": 0.87, "X": -0.21, "Y": -1.37, "H": -0.02}, "Y's_neighbours_Å": "H 1.01, H 1.02, Ge 1.83", "gap_at_Γ_eV": {"r²SCAN+rVV10": 0.82, "PBE0-D3(BJ)": 1.83}}, "atoms_about_M_at_the_top_Å": "Ge(M) 0.00 0.00 0.00; N(Y) -1.78 -0.12 0.55; H(H) -1.40 -1.92 0.42; Se -0.58 -0.31 -2.38; H -2.02 0.16 1.50; H -2.54 0.11 -0.08; Se(X) -0.16 -2.82 0.34; Ge -0.45 -3.24 2.70", "rates": {"25 °C": {"log10_prefactor_per_s": 15.8, "log10_rate_once_there_per_s": -14.7, "log10_rate_at_1_bar_per_s": -15.0, "its_range_over_the_methods": [-19.1, -15.0], "free_energy_of_reaction_eV": 1.46}, "400 °C": {"log10_prefactor_per_s": 14.3, "log10_rate_once_there_per_s": 0.8, "log10_rate_at_1_bar_per_s": -3.6, "its_range_over_the_methods": [-5.5, -3.6], "free_energy_of_reaction_eV": 2.01}, "900 °C": {"log10_prefactor_per_s": 13.9, "log10_rate_once_there_per_s": 6.1, "log10_rate_at_1_bar_per_s": 0.5, "its_range_over_the_methods": [-0.6, 0.5], "free_energy_of_reaction_eV": 2.68}}}}, {"cell": 3, "atoms_M_and_X": [33, 64], "chosen_for": "being typical", "outcome": "The path has 2 saddles. The molecule rests on another atom than M, and the barrier includes its move from there, where it may split more easily. With the rest of the film held, the reacting atoms have no unstable vibration at the top, so their softest stands in for it, and any rate is rougher. The products' lowest form is 0.15 eV under the path's own end. M and X stay bonded in the products.", "over_the_free_gas_and_the_bare_film_eV": {"before the top": {"r²SCAN+rVV10": -0.15, "r²SCAN": 0.11, "rev-vdW-DF2": -0.21, "PBE0-D3(BJ)": -0.19}, "top": {"r²SCAN+rVV10": 1.7, "r²SCAN": 1.97, "rev-vdW-DF2": 1.56, "PBE0-D3(BJ)": 1.84}, "products": {"r²SCAN+rVV10": 1.3, "r²SCAN": 1.57, "rev-vdW-DF2": 1.09, "PBE0-D3(BJ)": 1.39}}, "barrier_eV": {"r²SCAN+rVV10": 1.84, "r²SCAN": 1.86, "rev-vdW-DF2": 1.77, "PBE0-D3(BJ)": 2.03}, "r²SCAN+rVV10": {"zero-point_energies_to_add_eV": {"before the top": 0.1, "top": -0.06, "products": -0.01}, "each_step's_start,_saddle_and_end_over_the_path's_start,_at_the_search's_settings,_eV": [[0.0, 1.55, 1.43], [1.43, 1.83, 1.59]], "bare_film": {"M's_neighbours_Å": "Se 2.40, Se 2.45, Ge 2.50, Ge 2.52", "X's_neighbours_Å": "Ge 2.40, Ge 2.42", "angles_at_X_from_M_degrees": [96], "distances_Å": {"M–X": 2.4}, "Bader_charges": {"M": 0.44, "X": -0.52}, "gap_at_Γ_eV": {"r²SCAN+rVV10": 0.94, "PBE0-D3(BJ)": 1.97}}, "before the top": {"distances_Å": {"M–X": 2.45, "M–Y": 3.36, "Y–H": 1.03, "X–H": 2.22}, "Bader_charges": {"M": 0.42, "X": -0.56, "Y": -1.34, "H": 0.45}, "Y's_neighbours_Å": "H 1.03, H 1.04, H 1.04, Ge 2.07", "other_bonds_changed": {"made": {"Ge–N(Y)": 1}}, "gap_at_Γ_eV": {"r²SCAN+rVV10": 0.92, "PBE0-D3(BJ)": 1.91}}, "top": {"distances_Å": {"M–X": 3.87, "M–Y": 1.91, "Y–H": 4.19, "X–H": 1.53}, "Bader_charges": {"M": 0.67, "X": -0.35, "Y": -1.34, "H": 0.05}, "gap_at_Γ_eV": {"r²SCAN+rVV10": 1.02, "PBE0-D3(BJ)": 2.02}}, "products": {"distances_Å": {"M–X": 2.59, "M–Y": 2.19, "Y–H": 2.66, "X–H": 1.49}, "Bader_charges": {"M": 0.6, "X": -0.18, "Y": -1.38, "H": 0.0}, "Y's_neighbours_Å": "H 1.03, H 1.03, Ge 1.97, Ge 2.19", "other_bonds_changed": {"made": {"Ge–N(Y)": 1}}, "gap_at_Γ_eV": {"r²SCAN+rVV10": 0.86, "PBE0-D3(BJ)": 1.84}}, "atoms_about_M_at_the_top_Å": "Ge(M) 0.00 0.00 0.00; N(Y) 1.64 0.31 -0.93; Ge -0.65 -0.92 -2.19; Ge -0.19 2.45 -0.23; Se -0.66 -1.06 2.14; H 2.10 -0.50 -1.37; H 2.36 0.89 -0.49; Ge 0.02 1.49 -2.54; Se(X) 3.50 -0.14 1.66; Ge 2.84 2.10 2.22; H(H) 5.00 0.14 1.59; Ge 5.91 2.76 0.55; Se 6.99 0.86 1.45", "rates": {"25 °C": {"log10_prefactor_per_s": 15.4, "log10_rate_once_there_per_s": -15.8, "log10_rate_at_1_bar_per_s": -22.8, "its_range_over_the_methods": [-27.5, -20.5], "free_energy_of_reaction_eV": 1.74}, "400 °C": {"log10_prefactor_per_s": 14.1, "log10_rate_once_there_per_s": 0.3, "log10_rate_at_1_bar_per_s": -7.6, "its_range_over_the_methods": [-9.6, -6.5], "free_energy_of_reaction_eV": 2.35}, "900 °C": {"log10_prefactor_per_s": 13.8, "log10_rate_once_there_per_s": 5.9, "log10_rate_at_1_bar_per_s": -2.1, "its_range_over_the_methods": [-3.3, -1.5], "free_energy_of_reaction_eV": 3.12}}}}], "run_times": ["r²SCAN+rVV10 relaxation of the film alone, in VASP, 3 runs (104 atoms): 705 to 1,803 s each on 16 vCPUs (AMD EPYC, Intel Xeon).", "a search for the reaction's paths with the learned potential PET-MAD and D3(BJ), 3 runs (108 atoms): 4,663 to 5,398 s each on 8 vCPUs (AMD EPYC).", "r²SCAN+rVV10 search for the saddle and its two sides, in VASP, with the learned potential PET-MAD choosing the steps, 6 runs (108 atoms): 6,010 to 22,237 s each on 16 vCPUs (AMD EPYC, Intel Xeon).", "r²SCAN+rVV10 relaxation of the products, in VASP, with the learned potential PET-MAD choosing the steps, 6 runs (108 atoms): 696 to 4,970 s each on 16 vCPUs (AMD EPYC, Intel Xeon).", "r²SCAN+rVV10 relaxation of the film once the gas is taken out, in VASP, with the learned potential PET-MAD choosing the steps, 7 runs (104 atoms): 694 to 3,121 s each on 16 vCPUs (AMD EPYC).", "a search for the molecule's other poses with the learned potential PET-MAD and D3(BJ), 6 runs (108 atoms): 67 to 108 s each on 4 vCPUs (AMD EPYC).", "single points in r²SCAN+rVV10, then rev-vdW-DF2, then r²SCAN, then PBE0-D3(BJ), in VASP, 22 runs (4 to 108 atoms): 165 to 14,568 s each on 16 vCPUs (AMD EPYC, Intel Xeon).", "r²SCAN+rVV10 vibrations of the reacting atoms, by finite differences, in VASP, 24 runs (104 to 108 atoms): 2,347 to 16,176 s each on 16 vCPUs (AMD EPYC, Intel Xeon).", "r²SCAN+rVV10 single points with no spin, opposed spins and as a triplet, in VASP, 12 runs (108 atoms): 1,408 to 2,421 s each on 16 vCPUs (AMD EPYC, Intel Xeon).", "r²SCAN+rVV10 relaxation of the intact molecule, in VASP, with the learned potential PET-MAD choosing the steps (108 atoms): 910 s on 16 vCPUs (Intel Xeon).", "r²SCAN+rVV10 relaxation and vibrations of the free gas, in VASP (4 atoms): 650 s on 16 vCPUs (Intel Xeon)."]}